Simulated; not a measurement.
{"formula": "BaSnO3", "space_group": "Pm-3m", "property": "the gap in a hybrid made for molecules, with unscreened exchange at long range", "method": {"name": "a long-range corrected hybrid, starting from the crystal as relaxed in r²SCAN", "program": "dft", "settings": {"hybrid": "LC-wPBE"}, "run_in": "LC-ωPBE", "as_run": ["The DFT code calculated the crystal as relaxed in r²SCAN, with no atom moved, in LC-ωPBE, which has no exact exchange at short range and 100% at long range, on PBE."], "in_general": "CAM-B3LYP (Yanai et al., 2004) and LC-ωPBE (Vydrov and Scuseria, 2006) lack a crystal's screening. Spin–orbit coupling and zero-point motion are left out. Allowing for those, in our tests CAM-B3LYP's gaps were 1 to 3 eV too wide in semiconductors and main-group oxides, and LC-ωPBE's 4 to 5, reaching 5 and 7 with partly filled d shells. CAM-B3LYP was within about 1 eV in alkali halides and alkaline-earth fluorides. The DFT code gives the levels and the moments. Our own scripts find the band edges, taking levels between the k-mesh's points from a like hybrid of shorter range."}, "notes": ["The DFT code calculated the crystal as relaxed in r²SCAN, with no atom moved, in LC-ωPBE, which has no exact exchange at short range and 100% at long range, on PBE."], "values": {"band_gap_by_LC-ωPBE_in_eV": 8.02}, "structure": {"cell": {"a": 4.131}, "sites": [["Ba", "1a", 0, 0, 0], ["Sn", "1b", 0.5, 0.5, 0.5], ["O", "3c", 0, 0.5, 0.5]], "relaxed_in": "r²SCAN", "starting_structure": "a measured one from the Crystallography Open Database"}, "notes_on_the_results": {"notes": ["Band gap (LC-ωPBE): 8.02 eV, indirect, from R to Γ. The least direct gap is 8.46 eV, at Γ. r²SCAN's own gap is 1.56 eV, and its least direct gap is 2.04 eV."]}, "run_times": {"this_calculation": ["LC-ωPBE single point (5 atoms, 128 k-points): 23 s on 16 vCPUs (Intel Xeon)."]}}